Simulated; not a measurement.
{"formula": "LiMo2SbO8", "space_group": "C2/c", "property": "surface energy and band edges", "of": {"face": "(1 0 -1)", "termination": "2 O, with O at 0.28 Å beneath it as cut"}, "method": {"name": "r²SCAN on a slab, with HSE06 for the band edges that are marked so", "program": "dft", "known_error": "In our tests on ten faces, ionisation energies were on average 0.4 eV off in HSE06 and 0.8 in r²SCAN, and up to 1.1 and 1.7 too low (MgO), and seven faces' affinities 0.3 and 0.4 eV off on average, and up to 0.9 and 1.2; the surface energy is untested."}, "notes": ["The cut breaks 7.6 Mo–O (2.22 Å), 3.8 Li–O (2.07 Å) and 3.8 Sb–O (2.21 Å) bonds per nm², for the two new faces together.", "The slab is bare and stoichiometric. A learned potential (PET-OMat) chose its cut and starting positions, from which r²SCAN relaxed it, with its middle held. A reconstruction may have been missed.", "The values leave out spin–orbit coupling.", "The remaining notes are on the crystal's structure and ground state.", "The gap in r²SCAN is typically 20 to 30% too narrow, by our tests."], "caution": "Some of these results are doubtful; see the notes after them.", "values": {"surface_energy_J_per_m2": 0.41, "ionisation_energy_eV": 7.48, "electron_affinity_eV": 5.39, "ionisation_energy_hse06_eV": 7.92, "electron_affinity_hse06_eV": 5.12, "gap_at_face_eV": 2.09, "tensile_surface_stress_averaged_over_directions_N_per_m": -0.3, "outer_atoms_move_out_from_slab_middle_A": {"O": {"least": -0.04, "greatest": 0.8}}}, "structure": {"cell": {"a": 21.672, "b": 4.943, "c": 5.56, "beta": 100.37}, "sites": [["Li", "4c", 0.25, 0.25, 0], ["Mo", "8f", 0.1387, 0.2481, 0.2825], ["Sb", "4e", 0, 0.69, 0.25], ["O", "8f", 0.0526, 0.4097, 0.1175], ["O", "8f", 0.1048, 0.0454, 0.487], ["O", "8f", 0.1612, 0.4542, 0.9551], ["O", "8f", 0.2102, 0.0931, 0.2811]], "relaxed_in": "r²SCAN", "starting_structure": "a calculated one from the Materials Project", "slab": {"atoms": 144, "thickness_A": 16.6, "surface_cell": {"a": 4.94, "b": 21.38, "gamma": 90.0}}}, "ground_state": {"method": "r²SCAN", "program": "dft", "energy_above_hull_meV_per_atom": 6, "magnetic_order": "none"}, "notes_on_the_results": {"notes": ["Relaxing moves O atoms by up to 1.4 Å, so the values are of a face that has rearranged, and may no longer end as it was cut."]}, "run_times": {"this_property": ["The learned potential PET-OMat, first guess at the structure, which DFT may not use (24 atoms): 14 s on 4 vCPUs (AMD EPYC).", "The learned potential PET-OMat, screening and relaxations of candidate slabs, 4 runs: from 5.0 min (at most 128 atoms, 1 face) to 18 min (at most 128 atoms, 16 faces) on 16 vCPUs, summing to 34 min.", "r²SCAN relaxation in a fixed cell, 6 runs (4 k-points, cell with vacuum): from 31 s (96 atoms, 8 steps) to 4.1 min (144 atoms, 8 steps) on 16 vCPUs, summing to 11 min.", "r²SCAN single point, 12 runs: from 7 s (48 atoms, 30 k-points) to 2.0 min (144 atoms, 6 k-points, cell with vacuum) on 16 vCPUs, summing to 10 min.", "r²SCAN single point (24 atoms, 45 k-points): 18 s on 4 vCPUs (Intel Xeon).", "r²SCAN single point with band energies, 3 runs (144 atoms, cell with vacuum): from 73 s (5 k-points, bands at 13 k-points) to 2.7 min (6 k-points, bands at 14 k-points) on 16 vCPUs (AMD EPYC), summing to 5.7 min.", "r²SCAN single point with band energies, 2 runs (24 atoms, bands at 1 k-point): 13 s (25 k-points) and 15 s (36 k-points) on 4 vCPUs (Intel Xeon).", "HSE06 single point with band energies (24 atoms, 36 k-points, bands at 3 k-points): 62 s on 16 vCPUs (Intel Xeon).", "HSE06 single point, 3 runs (96 atoms, cell with vacuum): from 2.4 min (3 k-points) to 2.9 min (4 k-points) on 16 vCPUs (AMD EPYC), summing to 7.9 min.", "Together these used 19 vCPU-hours.", "These runs were for 3 cuts of its faces together."]}}